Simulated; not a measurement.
{"material": "amorphous Si₈₁La₁₀B₉ oxynitride with 77% N", "family": "silicate glasses and oxynitrides", "design": {"base": "Si", "second": "La", "second_percent": 10, "third": "B", "third_percent": 9, "fourth": null, "fourth_percent": 0, "nitrogen": 77}, "nominal_atomic_percent": {"B": 3.79, "La": 4.21, "N": 44.59, "O": 13.32, "Si": 34.1}, "method": "One cell of this glass, which learned potentials quenched from the melt and DFT then relaxed. One cell's values scatter about the glass's. Springs kept the hot anions from pairing. So fast a quench leaves more disorder than a real glass has, and the composition may really crystallise or unmix. VASP then calculated the cells in r²SCAN+rVV10 at one k-point, without spin. A cell counts as relaxed if no force is over 0.15 eV/Å. A learned potential proposes how the ions follow a strain or a field, and directions in which it slides are pinned. That can leave one cell's modulus a fifth too high. The moduli are Voigt's averages, an upper bound. Neighbours are counted within 1.32 times the cation's usual distance to its three nearest anions, and their means are over the cations. The mean bond length averages each kind of bond's median. The formation energy is from the elements' crystals and molecules, whose runs had their own cutoff and k-meshes, with no correction. The electrons' responses are plain r²SCAN's. The spectrum is of independent electrons on a finer mesh, with the empty bands raised by HSE06's shift. Tauc's line is fitted where α is 30,000 to 200,000 per cm, and no gap is given where it ends well below the cells' lowest transitions. The index is at 633 nm, from ε∞ in a finite field, with that spectrum's dispersion.", "check_against_measurements": {"summary": "Against measurements on dense films and bulk glasses of oxides and oxynitrides, this method's mean error, and its root-mean-square error in a change, were: density 1% low and 5% (45 cases); Young's modulus 18% low and 21% (29 cases); index 1% high and 3% (34 cases); dielectric constant κ 3% low and 37% (76 cases); Tauc gap 13% low and 23% (31 cases, and 1 with no value). Over amorphous materials of all sorts, they were 1% high and 2% for 50 bond lengths, and 1% high and 13% for 53 coordination numbers. No formation energy or thermal conductivity was compared.", "properties": {"density": {"bar": "met", "least_change_taken_as_resolved": "12%"}, "Young's modulus": {"bar": "missed, with an error in a change of 21% (23% among films), against a bar of 11% and 64% for predicting no change", "least_change_taken_as_resolved": "26%"}, "refractive index": {"bar": "missed, with an error in a change of 4.1% among films, against a bar of 3.5% and 19% for predicting no change", "least_change_taken_as_resolved": "7%"}, "dielectric constant κ": {"bar": "missed, with an error in a change of 37% (45% among films), against a bar of 15% and 90% for predicting no change", "least_change_taken_as_resolved": "45%"}, "Tauc gap": {"bar": "missed, with an error in a change of 23%, against a bar of 9% and 39% for predicting no change", "least_change_taken_as_resolved": "26%"}, "mean bond length": {"bar": "missed, with an error in a change of 2.7% among films, against a bar of 2% and 22% for predicting no change", "least_change_taken_as_resolved": "4%"}, "mean coordination number": {"bar": "missed, with an error in a change of 13% (15% among films), against a bar of 10% and 69% for predicting no change", "least_change_taken_as_resolved": "17%"}}}, "atoms_in_the_cell": {"B": 4, "La": 4, "N": 46, "O": 13, "Si": 35}, "density_g_per_cm3": 3.415, "youngs_modulus_gpa": 191.991, "mean_coordination": 4.116, "mean_bond_length_angstrom": 1.823, "formation_energy_ev_per_atom": -1.532, "static_dielectric_constant": 9.4, "refractive_index": 1.992, "tauc_gap_ev": 4.906, "bulk_modulus_gpa": 130.399, "shear_modulus_gpa": 76.514, "electronic_dielectric_constant": 3.863, "hse06_gap_between_levels_at_gamma_ev": 4.329, "failures": [], "structure_from_the_learned_potential": {"cubic_cell_side_angstrom": 10.583, "positions_angstrom": {"B": [[3.22, 1.082, 8.664], [8.401, 4.321, 3.778], [0.824, 10.16, 4.259], [5.872, 9.622, 1.208]], "La": [[6.633, 8.464, 7.1], [5.032, 0.313, 4.161], [9.32, 8.995, 10.56], [2.621, 6.251, 8.28]], "N": [[1.919, 1.249, 7.935], [7.283, 6.301, 10.298], [8.614, 1.032, 5.79], [9.085, 2.972, 3.796], [1.387, 5.529, 10.393], [2.57, 3.757, 1.705], [0.798, 7.534, 6.608], [1.893, 5.128, 5.824], [6.026, 7.314, 3.862], [10.375, 7.331, 1.282], [3.239, 10.563, 9.571], [2.559, 7.122, 1.99], [9.999, 2.117, 9.208], [4.91, 6.945, 0.157], [7.285, 5.791, 7.348], [10.094, 0.145, 4.11], [4.398, 5.676, 4.368], [0.524, 6.968, 3.874], [0.597, 2.32, 5.706], [9.22, 7.374, 8.602], [2.023, 2.821, 10.062], [5.355, 4.66, 9.145], [2.895, 7.873, 4.823], [7.091, 2.314, 9.398], [1.56, 9.61, 3.081], [5.873, 0.345, 0.612], [3.173, 1.008, 1.472], [2.921, 8.677, 7.652], [2.278, 8.091, 10.3], [9.081, 5.152, 2.773], [4.441, 9.236, 1.332], [9.914, 5.11, 5.919], [8.695, 0.675, 0.538], [5.9, 1.537, 6.155], [1.484, 10.167, 5.586], [4.522, 4.025, 6.596], [6.926, 8.664, 1.468], [4.787, 6.691, 6.853], [8.141, 3.311, 7.045], [7.303, 4.783, 4.611], [4.843, 2.842, 0.413], [5.863, 4.905, 1.92], [10.444, 3.17, 1.098], [4.349, 1.985, 8.428], [7.289, 9.817, 4.138], [8.987, 8.965, 6.347]], "O": [[8.908, 4.571, 9.196], [8.644, 7.716, 3.298], [0.617, 0.501, 0.808], [0.805, 4.162, 3.469], [7.241, 2.635, 1.431], [0.958, 3.855, 7.86], [0.452, 9.29, 8.644], [1.456, 1.677, 3.155], [5.017, 8.963, 5.569], [3.387, 1.452, 5.899], [5.318, 2.392, 3.179], [6.724, 8.838, 9.434], [3.138, 3.33, 4.371]], "Si": [[9.792, 6.743, 2.755], [2.078, 3.214, 3.201], [10.071, 8.301, 7.467], [1.311, 4.033, 0.504], [5.806, 5.468, 0.183], [1.035, 2.472, 8.734], [7.187, 8.388, 3.234], [1.785, 1.13, 6.249], [1.314, 6.938, 0.707], [1.946, 7.876, 3.386], [2.14, 9.255, 9.007], [4.537, 2.308, 6.749], [3.629, 7.816, 0.864], [10.049, 3.768, 2.615], [3.502, 4.628, 5.281], [8.56, 3.052, 8.744], [8.722, 10.039, 5.055], [7.43, 1.982, 6.328], [5.923, 5.614, 3.598], [5.433, 2.933, 9.396], [3.202, 2.56, 0.711], [10.039, 1.637, 0.337], [1.664, 0.433, 2.085], [4.596, 7.358, 5.1], [8.171, 4.859, 6.169], [2.142, 8.652, 6.178], [8.261, 6.04, 8.886], [7.237, 1.408, 0.347], [5.532, 5.292, 7.431], [0.589, 6.295, 5.435], [6.457, 7.768, 0.005], [9.801, 1.728, 4.77], [5.787, 3.177, 1.893], [0.638, 3.971, 6.258], [4.145, 0.084, 0.445]]}}, "structure_relaxed_by_dft": {"cubic_cell_side_angstrom": 10.578, "positions_angstrom": {"B": [[3.233, 1.071, 8.657], [8.383, 4.325, 3.766], [0.829, 10.153, 4.254], [5.883, 9.62, 1.211]], "La": [[6.653, 8.479, 7.075], [5.02, 0.294, 4.153], [9.315, 8.999, 10.568], [2.589, 6.234, 8.266]], "N": [[1.921, 1.228, 7.939], [7.278, 6.298, 10.286], [8.599, 1.032, 5.775], [9.073, 2.968, 3.779], [1.399, 5.533, 10.38], [2.574, 3.765, 1.7], [0.798, 7.531, 6.614], [1.892, 5.131, 5.825], [6.009, 7.319, 3.844], [10.37, 7.329, 1.281], [3.253, 10.553, 9.57], [2.557, 7.11, 1.998], [9.994, 2.119, 9.201], [4.906, 6.938, 0.167], [7.279, 5.795, 7.352], [10.093, 0.137, 4.096], [4.395, 5.675, 4.369], [0.514, 6.977, 3.877], [0.587, 2.318, 5.703], [9.217, 7.386, 8.607], [2.028, 2.822, 10.055], [5.354, 4.655, 9.142], [2.892, 7.86, 4.828], [7.094, 2.314, 9.393], [1.586, 9.612, 3.082], [5.88, 0.349, 0.622], [3.18, 1.009, 1.48], [2.915, 8.662, 7.657], [2.278, 8.098, 10.314], [9.067, 5.158, 2.764], [4.448, 9.233, 1.348], [9.913, 5.112, 5.93], [8.696, 0.674, 0.539], [5.892, 1.515, 6.15], [1.479, 10.16, 5.581], [4.526, 4.021, 6.588], [6.937, 8.657, 1.455], [4.783, 6.683, 6.841], [8.132, 3.309, 7.039], [7.3, 4.785, 4.614], [4.846, 2.835, 0.415], [5.859, 4.899, 1.913], [10.443, 3.173, 1.094], [4.35, 1.98, 8.418], [7.281, 9.808, 4.131], [8.993, 8.983, 6.351]], "O": [[8.915, 4.576, 9.183], [8.639, 7.718, 3.305], [0.62, 0.501, 0.804], [0.8, 4.18, 3.45], [7.245, 2.633, 1.44], [0.984, 3.843, 7.855], [0.453, 9.284, 8.656], [1.448, 1.691, 3.145], [5.008, 8.962, 5.573], [3.376, 1.448, 5.899], [5.299, 2.386, 3.178], [6.699, 8.827, 9.408], [3.118, 3.332, 4.377]], "Si": [[9.785, 6.743, 2.751], [2.073, 3.227, 3.193], [10.072, 8.306, 7.471], [1.314, 4.034, 0.495], [5.8, 5.46, 0.18], [1.04, 2.451, 8.732], [7.181, 8.382, 3.225], [1.774, 1.125, 6.252], [1.317, 6.936, 0.714], [1.947, 7.867, 3.39], [2.151, 9.248, 9.013], [4.535, 2.3, 6.742], [3.632, 7.811, 0.88], [10.03, 3.773, 2.607], [3.501, 4.627, 5.282], [8.558, 3.053, 8.738], [8.719, 10.036, 5.038], [7.419, 1.981, 6.32], [5.913, 5.613, 3.591], [5.431, 2.926, 9.391], [3.206, 2.563, 0.714], [10.036, 1.641, 0.334], [1.669, 0.438, 2.082], [4.592, 7.347, 5.108], [8.163, 4.86, 6.173], [2.147, 8.651, 6.18], [8.259, 6.046, 8.88], [7.238, 1.412, 0.346], [5.527, 5.291, 7.431], [0.588, 6.299, 5.436], [6.449, 7.761, 10.575], [9.79, 1.727, 4.752], [5.785, 3.172, 1.897], [0.637, 3.968, 6.257], [4.154, 0.084, 0.456]]}}, "run_times": ["melt and quench on the learned potential PET-MAD-S 1.6 (with VASP's single points, to correct its pressure), 6 runs (100 to 102 atoms): 3,301 to 5,207 s each on 4 vCPUs (AMD EPYC, Intel Xeon).", "r²SCAN+rVV10 relaxation in VASP, 6 runs (100 to 102 atoms): 283 to 1,600 s each on 16 vCPUs (AMD EPYC).", "r²SCAN response to a field in VASP, 4 runs (100 to 102 atoms): 925 to 1,913 s each on 16 vCPUs (AMD EPYC, Intel Xeon).", "r²SCAN+rVV10 force constants in VASP, 4 runs (100 to 102 atoms): 464 to 553 s each on 16 vCPUs (AMD EPYC, Intel Xeon).", "r²SCAN+rVV10 elastic constants in VASP, 6 runs (100 to 102 atoms): 576 to 1,379 s each on 16 vCPUs (AMD EPYC, Intel Xeon).", "HSE06 levels in VASP, 4 runs (100 to 102 atoms): 123 to 154 s each on 16 vCPUs (AMD EPYC).", "r²SCAN optical spectrum in VASP, 4 runs (100 to 102 atoms): 387 to 840 s each on 16 vCPUs (AMD EPYC, Intel Xeon)."]}